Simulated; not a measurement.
{"formula": "YScSi2O7", "space_group": "C2", "property": "band gap", "method": {"name": "HSE06, without phonons or spin–orbit coupling, but for the values that name the coupling", "program": "dft"}, "notes": ["Coordinates of k are in the reciprocal axes of the conventional cell."], "values": {"band_gap_eV": 6.68, "gap_type": "indirect", "valence_top_at": "Γ", "conduction_bottom_at": "zone-boundary point k = (0, 1, 0)", "least_direct_gap_eV": 6.77, "least_direct_gap_at": "Γ", "band_gap_with_spin_orbit_eV": 6.68}, "structure": {"cell": {"a": 6.716, "b": 8.68, "c": 4.683, "beta": 101.65}, "sites": [["Y", "2a", 0, 0, 0], ["Sc", "2a", 0, 0.3885, 0], ["Si", "4c", 0.2197, 0.7048, 0.4138], ["O", "2b", 0, 0.7426, 0.5], ["O", "4c", 0.1169, 0.2, 0.2804], ["O", "4c", 0.2144, 0.546, 0.2268], ["O", "4c", 0.2437, 0.3515, 0.7873]], "relaxed_in": "r²SCAN", "starting_structure": "a calculated one from the Materials Project"}, "ground_state": {"method": "r²SCAN", "program": "dft", "energy_above_hull_meV_per_atom": 0, "band_gap_eV": 5.29, "magnetic_order": "none"}, "notes_on_the_results": {"notes": ["Spin–orbit coupling doesn't change the gap in r²SCAN on this structure, and so is taken not to change HSE06's."], "on_the_method": {"known_error": "In our tests on 19 crystals other than halides to which it gave over 6 eV, HSE06 missed the measured gap, mostly an edge of absorption, by 0.65 eV on average, and was usually too narrow."}}, "run_times": {"this_property": ["HSE06 single point with band energies (11 atoms, 48 k-points, bands at 3 k-points): 16 s on 16 vCPUs (AMD EPYC).", "r²SCAN+SOC single point with band energies (11 atoms, 75 k-points, with a search for the band edges over many further k-points): 20 s on 16 vCPUs (AMD EPYC).", "Together these used 9.6 vCPU-minutes.", "Of these, the runs added for a study of the band edges with spin–orbit coupling (methods run: r²SCAN+SOC) used 5.3 vCPU-minutes.", "A calculation may also rest on runs that weren't added for it."]}}